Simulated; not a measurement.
{"formula": "PtTe5", "space_group": "P2/m", "property": "plasma frequency and Fermi velocity", "method": {"name": "r²SCAN+rVV10", "program": "The DFT code and BoltzTraP2 26.3.1", "known_error": "In our tests on 28 metals, its plasma frequencies missed the measured ones by 13% in the median and were mostly too high, most of all in the magnets Fe and FeSn, at 1.7 and 2.6 times the measured."}, "notes": ["BoltzTraP2 interpolated the bands from 2289 irreducible k-points. The sums over the Fermi surface are at 300 K, without spin–orbit coupling. The plasma frequency is Drude's, unscreened. All electrons are taken to have one mean free path λ, which isn't calculated. Correlations that make electrons heavier are left out."], "values": {"plasma_frequency_eV": 2.83, "rms_fermi_velocity_1e5_m_per_s": 5.67, "resistivity_times_mean_free_path_1e-16_ohm_m2": 37.9, "lowest_plasma_frequency_eV": 1.47, "highest_plasma_frequency_eV": 3.34, "resistivity_times_mean_free_path_along_best_axis_1e-16_ohm_m2": 28.6, "resistivity_times_mean_free_path_along_worst_axis_1e-16_ohm_m2": 104}, "structure": {"cell": {"a": 5.139, "b": 4.115, "c": 8.27, "beta": 91.21}, "sites": [["Pt", "1a", 0, 0, 0], ["Te", "1f", 0, 0.5, 0.5], ["Te", "2m", 0.2623, 0, 0.288], ["Te", "2n", 0.2905, 0.5, 0.8847]], "relaxed_in": "r²SCAN+rVV10", "starting_structure": "a calculated one from the Alexandria database"}, "ground_state": {"method": "r²SCAN+rVV10", "program": "dft", "energy_above_hull_meV_per_atom": 39, "magnetic_order": "none"}, "notes_on_the_results": {"notes": ["The plasma frequency is 3.34 eV along b, 3.27 at 38° from a and 1.47 at 38° from the normal to the ab plane, with a root mean square of 2.83.", "The resistivity times λ is 28.6 × 10⁻¹⁶ Ω m² along b, 29.0 at 38° from a and 104 at 38° from the normal to the ab plane, with a harmonic mean of 37.9."]}, "run_times": {"this_property": ["r²SCAN+rVV10 single point with band energies, 8 runs (6 atoms, 252 k-points): from 8 s (bands at 128 k-points) to 21 s (bands at 1,144 k-points) on 16 vCPUs (AMD EPYC), summing to 1.7 min.", "BoltzTraP2, band interpolation and Boltzmann transport, 4 runs (6 atoms, 4 bands): from 5 s (128 irreducible k-points) to 25 s (2,289 irreducible k-points) on 4 vCPUs (Intel Xeon), summing to 41 s.", "Together these used 30 vCPU-minutes."]}}